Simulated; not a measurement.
{"formula": "Na4PdGeO6", "space_group": "C2", "property": "spin–orbit splittings at the band edges", "method": {"name": "r²SCAN with spin–orbit coupling", "program": "dft", "known_error": "In our tests on 11 semiconductors with no atom heavier than tellurium, r²SCAN's split-off energies were typically 5% under the measured ones (in Carrier and Wei, arXiv:cond-mat/0403409), while its gaps are usually too narrow, and its spin splittings have had only one test against measurement (Sakano et al., arXiv:1205.3005)."}, "notes": ["The bands, and so the gap, were made self-consistent with spin–orbit coupling, with no atom moved.", "Coordinates of k are in the reciprocal axes of the conventional cell.", "The remaining notes are on the crystal's structure and ground state.", "In our tests on compounds of Rh, Ir, Pd, Pt or Au with oxygen or a halogen, the gap in r²SCAN was typically 30 to 50% narrower than HSE06's, which may itself be too wide."], "values": {"r²SCAN_gap_without_the_coupling_eV": 2.03, "r²SCAN_gap_with_the_coupling_eV": 1.99, "valence_top_at": "near k = (0.31, 1, −0.06)", "conduction_bottom_at": "near k = (0.75, 0, −0.33)", "valence_spin_splitting_meV": 87, "conduction_spin_splitting_meV": 9}, "structure": {"cell": {"a": 5.287, "b": 9.158, "c": 5.61, "beta": 108.71}, "sites": [["Na", "2a", 0, 0, 0], ["Na", "2a", 0, 0.3156, 0], ["Na", "2a", 0, 0.6642, 0], ["Na", "2b", 0, 0.1587, 0.5], ["Pd", "2b", 0, 0.826, 0.5], ["Ge", "2b", 0, 0.4917, 0.5], ["O", "4c", 0.1987, 0.6514, 0.704], ["O", "4c", 0.2335, 0.477, 0.2966], ["O", "4c", 0.2436, 0.3482, 0.7041]], "relaxed_in": "r²SCAN", "starting_structure": "a calculated one from the Open Quantum Materials Database"}, "ground_state": {"method": "r²SCAN", "program": "dft", "energy_above_hull_meV_per_atom": 19, "magnetic_order": "none"}, "notes_on_the_results": {"notes": ["Without the coupling, neither edge is a threefold level that lies clear of the other bands, so no split-off energy is given.", "Spins at the valence edge: the band's two branches lie 87 meV apart, with their spins along [1 0 2]. The edge is a valley away from the k-points at which time reversal makes them meet, so it has no linear coefficient. Of such points the band comes nearest to the edge at the zone-boundary point k = (0, 1, 0), 98 meV lower, near which its branches part by 2αk, with α of 0.19 eV Å roughly along [1 0 0] and next to nothing across it.", "Spins at the conduction edge: the band's two branches lie 9.1 meV apart. The edge is a valley away from the k-points at which time reversal makes them meet, so it has no linear coefficient. Of such points the band comes nearest to the edge at the zone-boundary point k = (0, 1, 0.5), 57 meV higher, near which its branches part by 2αk, with α of 0.05 eV Å roughly along [1 0 0] and next to nothing across it."]}, "run_times": {"this_property": ["r²SCAN+SOC single point with band energies (12 atoms, 80 k-points, with a search for the band edges over many further k-points): 22 s on 16 vCPUs (AMD EPYC)."]}}